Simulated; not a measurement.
{"formula": "In2SnTe", "space_group": "I-42d", "property": "Bader charges", "method": {"name": "r²SCAN+rVV10, with Bader's analysis of the density", "program": "our DFT code", "known_error": "In our tests on over 100 crystals, our DFT code's and VASP's mean charges of an element differed by 0.01 e in the median, and by about 0.3 e at most, in perchlorates, where our DFT code's match a calculation with all the electrons."}, "notes": ["A Bader charge is not an oxidation state: in a salt it's usually smaller, and in an alloy it also counts how the atoms share the space.", "Our own script averages the atoms' charges, and gives any maximum of the density on a bond between two like atoms of a non-metal or metalloid to those atoms.", "The values leave out spin–orbit coupling.", "The remaining notes are on the crystal's structure and ground state.", "With spin–orbit coupling a gap in r²SCAN+rVV10 is usually too narrow, so it needn't be nearer the real one than the gap without."], "caution": "The crystal's structure or ground state is in some doubt; see the notes after the results.", "values": {"mean_charges_e": {"In": 0.45, "Sn": -0.23, "Te": -0.67}, "mean_basin_volumes_Å3": {"In": 29.6, "Sn": 38.2, "Te": 46.1}}, "structure": {"cell": {"a": 6.566, "c": 13.314}, "sites": [["In", "8d", 0.2298, 0.25, 0.125], ["Sn", "4a", 0, 0, 0], ["Te", "4b", 0, 0, 0.5]], "relaxed_in": "r²SCAN+rVV10", "starting_structure": "a calculated one from the Alexandria database"}, "ground_state": {"method": "r²SCAN+rVV10", "program": "our DFT code", "energy_above_hull_meV_per_atom": 21, "magnetic_order": "none"}, "notes_on_the_results": {"notes": ["The remaining notes are on the crystal's structure and ground state.", "In r²SCAN+rVV10, a gap as narrow as this crystal's is often half the real one, or less."]}, "run_times": {"this_property": ["Our DFT code, r²SCAN+rVV10 single point with Bader charges (8 atoms, 147 k-points): 16 s on 4 vCPUs (AMD EPYC)."]}}